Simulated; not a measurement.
{"formula": "RbCu2VS4", "space_group": "Ama2", "property": "an insulator's band gap by Slater's half-occupation idea, a semilocal stand-in for GW", "method": {"name": "the DFT-1/2 method, starting from the crystal as relaxed in r²SCAN", "program": "VASP 6.6.1; Quantum ESPRESSO 7.5 for the free atoms' tabulated potentials", "run_in": "PBEsol-1/2", "in_general": "Ferreira, Marques and Teles's method (2008) adds to PBEsol the change in an atom's potential on losing half an electron, cut off to give the widest gap. It is self-consistent, without spin–orbit coupling. Against Tran and Blaha's measured gaps (2017), ours average 0.3 eV too wide for 32 semiconductors (at worst 1.0), and too narrow for five wide-gap oxides (0.5), seven wide-gap halides (1.0), and copper(I) oxide and halides (0.9). Quantum ESPRESSO's atomic code gives that change in the potential, and VASP the levels. Our own scripts trim the change, add it to the PAW data, choose the shells and radii, and find the band edges.", "caveats": ["The compounds of copper(I) that we compared with measurement have much Cu d at the top too. On average the gaps of three halides and an oxide came out 0.9 eV too narrow, and those of six chalcopyrites with S, Se or Te 0.3 eV.", "Its base functional and its rule for d shells were kept here partly because the alternatives overshot measured gaps further, and this crystal may have been among those compared."]}, "notes": ["In plain PBEsol, the valence top's projection on the atoms' orbitals is 49% Cu d and 48% S p. Half an electron was taken from each of Cu 3d and S 3p."], "values": {"band_gap_in_PBEsol-1/2_in_eV": 1.65, "excess_of_the_least_direct_gap_over_the_band_gap_in_PBEsol-1/2_in_eV": 0.03}, "structure": {"cell": {"a": 7.404, "b": 18.397, "c": 5.391}, "sites": [["Rb", "4b", 0.25, 0.1826, 0], ["Cu", "4a", 0, 0, 0.2629], ["Cu", "4b", 0.25, 0.396, 0.2464], ["V", "4b", 0.25, 0.3934, 0.7468], ["S", "4b", 0.25, 0.2991, 0.5096], ["S", "4b", 0.25, 0.4927, 0.5137], ["S", "8c", 0.0095, 0.3942, 0.9814]], "relaxed_in": "r²SCAN", "starting_structure": "a measured one from the Crystallography Open Database"}, "notes_on_the_results": {"notes": ["Band gap in PBEsol-1/2, by VASP, on the structure that r²SCAN gave: 1.65 eV, indirect, from the zone-boundary point k = (0, 0.5, 0.5) to Γ. The least direct gap is 1.68 eV, at the zone-boundary point k = (0, 1, 0). Here k is in the reciprocal axes of the conventional cell.", "The radii were scanned on a coarser k-mesh, where plain PBEsol gives a gap of 1.11 eV. Each shell was scanned with the other kept shells corrected. With Cu 3d's potential cut off at 1.67, 1.95 and 2.29 Å, the gap is 1.60, 1.65 and 1.61 eV, against 1.26 without it, so 1.95 Å was taken. With S 3p's potential cut off at 1.54, 1.80 and 2.11 Å, the gap is 1.59, 1.65 and 1.58 eV, against 1.39 without it, so 1.79 Å was taken, at the peak of a curve through those.", "With the correction, the projection is 52% Cu d and 43% S p at the valence top, and 76% V d, 11% Cu d and 10% S p at the conduction bottom. The compounds of copper(I) that we compared with measurement have much Cu d at the top too. On average the gaps of three halides and an oxide came out 0.9 eV too narrow, and those of six chalcopyrites with S, Se or Te 0.3 eV.", "Band gap in r²SCAN itself, by our DFT code in the ground state: 1.28 eV, indirect, from the zone-boundary point k = (0, 0.5, 0.5) to Γ."]}, "run_times": {"this_calculation": ["VASP, PBEsol-1/2 ground state and band-edge search, with the coarser runs that choose the correction (16 atoms, 36 k-points): 15 min on 16 vCPUs (AMD EPYC)."]}}